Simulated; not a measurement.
{"formula": "HfWZn4", "space_group": "F-43m", "property": "optical response and colour of a metal", "method": {"name": "r²SCAN", "program": "dft", "known_error": "In our tests on 21 metals, its reflectance near 633 nm missed the measured one by 4 percentage points in the median, but by 19 to 28 in copper, TiN and AuAl₂, and in an earlier test by 38 in VN."}, "notes": ["The spectrum is that of independent particles, without local fields or spin–orbit coupling. The free electrons' damping isn't calculated, but taken as 0.1 eV. The transitions between bands are smeared by 0.1 eV, and their lifetimes, which would smooth peaks and dips, are left out.", "A reflectance is a flat surface's at normal incidence, and the colour is that of its mirror reflection in daylight. They and ε are means over polarisations. The film is free-standing and has that mean ε, and the sunlight is AM1.5G. The sphere is far smaller than the wavelength, and a value for a range is a mean over photon energy.", "The lowest plasmon is taken as the first energy at which ε₁ rises through zero with an ε₂ under 2, or under 5 if that zero is sharp. The strongest peak of energy loss can lie far higher. Over 8 eV ε₁ often grazes zero, so the plasmon can be many eV wide, and another zero could have counted. Its energy hasn't been tested against measurement."], "structure": {"cell": {"a": 7.06}, "sites": [["Hf", "4a", 0, 0, 0], ["W", "4c", 0.25, 0.25, 0.25], ["Zn", "16e", 0.6244, 0.6244, 0.6244]], "relaxed_in": "r²SCAN", "starting_structure": "a calculated one from the Alexandria database"}, "values": {"unscreened_plasma_energy_of_free_electrons_eV": 2.7, "lowest_plasmon_eV": 16.7, "interband_onset_eV": null, "reflectance_percent": {"450 nm": 47, "550 nm": 47, "633 nm": 47, "650 nm": 46}, "permittivity_at_633_nm": {"ε1": 7.7, "ε2": 18}, "interband_ε2": {"0.5 eV": 63, "0.75 eV": 49, "1 eV": 52, "1.25 eV": 27, "1.5 eV": 17, "2 eV": 18, "3 eV": 17, "5 eV": 13}, "colour_CIELAB": {"L*": 74, "a*": 1, "b*": 0, "C*": 1}, "sunlight_absorbed_by_an_opaque_piece_percent": 47, "daylight_through_a_10_nm_film_percent": 25, "absorption_of_a_small_sphere_in_water_um2_per_um3": {"400 to 700 nm": 12, "700 to 1350 nm": 5.7}, "mean_interband_ε2_from_800_to_2500_nm": 42}, "ground_state": {"method": "r²SCAN", "program": "dft", "energy_above_hull_meV_per_atom": 60, "magnetic_order": "none"}, "notes_on_the_results": {"notes": ["The mean ε₁ first rises through zero at 0.30 eV, but with an ε₂ of 36 that is too damped to count as a plasmon. The lowest zero that is sharp, or has little loss, is the plasmon at 16.70 eV.", "Up to 8 eV, the mean ε₂ of the transitions between bands has local peaks of 71 at 0.6 eV, 13 at 4.9 eV and 12 at 7.0 eV. It is already over 1 at 0.3 eV, the lowest energy that is looked at, so no onset is given. A clear window, in which it stays under 1 just above the plasmon, is looked for only where the plasmon lies under 5 eV.", "Between 0.5 and 5 eV, a small sphere of it in water absorbs with its most prominent peak at 4.44 eV, where its cross-section for each volume is 43 μm² per μm³ and ε is −0.39 + 10i. The sphere's plasmon needs ε₁ near −3.5 and a small ε₂."]}, "run_times": {"this_property": ["r²SCAN single point with independent-particle optics (6 atoms, 9×9×9 k-mesh, 83 bands, k·p interpolation between the k-points): 36 s on 4 vCPUs (AMD EPYC)."]}}